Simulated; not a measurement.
{"formula": "C10H12N2NiO6S2", "space_group": "P-1", "property": "relaxed structure and formation energy", "method": {"name": "r²SCAN+rVV10", "program": "dft", "known_error": "On molecular and organic crystals with hydrogen in our tests, none with a Hubbard U, it put 14 formation energies 0.1 eV per atom below their measured enthalpies, and made volumes 5% too small, on average. Its competing phases and elements may have used one too. Put on one zero, their energies agreed within 0.13 meV per atom in nine of ten, but about one magnetic run in fifty ended in another state."}, "notes": ["The hull is built from a list of measured and predicted phases of these elements, in the same method. Most of those were relaxed by a learned potential and then loosely by DFT, which in a few left the potential's cell as it was.", "In our tests the cohesive energies of 22 transition metals missed by 0.4 eV per atom on average, and a compound carries its elements' errors in proportion.", "The formation energy leaves out zero-point energy, which matters with so much hydrogen.", "An organic compound can lie far above the hull and still keep, since its bonds change only over high barriers.", "The groups are judged by their atoms' distances, and leave out bonds to metals.", "A label such as H1 counts that element's sites, in the structure's order.", "The formation energy is relative to N₂ molecules, H₂ molecules, ferromagnetic fcc Ni, graphite, O₂ molecules and orthorhombic S₈.", "Our list of phases has no other structure of this formula, so none was compared.", "Without a U, the gap in r²SCAN+rVV10 of a compound with moments on an open d shell can be several times too narrow.", "r²SCAN+rVV10 can choose the wrong magnetic order, or give one to a crystal that really has none."], "caution": "Some of these results are doubtful; see the notes after them.", "structure": {"cell": {"a": 6.172, "b": 7.17, "c": 7.732, "alpha": 98.83, "beta": 92.27, "gamma": 113.06}, "sites": [["N", "2i", 0.0356, 0.8662, 0.7544], ["H", "2i", 0.2929, 0.3343, 0.6398], ["H", "2i", 0.3128, 0.2063, 0.3224], ["H", "2i", 0.3182, 0.3798, 0.0724], ["H", "2i", 0.3879, 0.9211, 0.8134], ["H", "2i", 0.4389, 0.7995, 0.5007], ["H", "2i", 0.4397, 0.2778, 0.9324], ["Ni", "1a", 0, 0, 0], ["C", "2i", 0.0801, 0.7304, 0.4087], ["C", "2i", 0.1373, 0.2773, 0.544], ["C", "2i", 0.1504, 0.2069, 0.3693], ["C", "2i", 0.2426, 0.8653, 0.709], ["C", "2i", 0.271, 0.7981, 0.5368], ["O", "2i", 0.1905, 0.862, 0.1181], ["O", "2i", 0.3217, 0.248, 0.0168], ["O", "2i", 0.3265, 0.6049, 0.1939], ["S", "2i", 0.1104, 0.6554, 0.1785]], "relaxed_in": "r²SCAN+rVV10", "before_relaxation": {"source": "a measured one from the Crystallography Open Database", "space_group": "P-1", "cell": {"a": 6.403, "b": 7.309, "c": 7.602, "alpha": 96.78, "beta": 95.14, "gamma": 107.71}, "sites": [["N", "2i", 0.0409, 0.8711, 0.7631], ["H", "2i", 0.237, 0.3191, 0.6247], ["H", "2i", 0.2713, 0.2066, 0.3369], ["H", "2i", 0.3406, 0.3595, 0.081], ["H", "2i", 0.3623, 0.9159, 0.8127], ["H", "2i", 0.4143, 0.808, 0.5279], ["H", "2i", 0.434, 0.2844, 0.9478], ["Ni", "1a", 0, 0, 0], ["C", "2i", 0.0947, 0.7399, 0.4195], ["C", "2i", 0.1131, 0.269, 0.5387], ["C", "2i", 0.1316, 0.2014, 0.3656], ["C", "2i", 0.2421, 0.8711, 0.723], ["C", "2i", 0.2743, 0.8067, 0.5528], ["O", "2i", 0.1941, 0.8713, 0.1291], ["O", "2i", 0.3303, 0.2599, 0.01], ["O", "2i", 0.3347, 0.6138, 0.208], ["S", "2i", 0.1297, 0.6718, 0.1883]]}}, "values": {"formation_energy_eV_per_atom": -0.401, "energy_above_hull_meV_per_atom": 250, "cohesive_energy_eV_per_atom": 4.73, "band_gap_eV": 2.56, "gap_is_direct": false, "least_direct_gap_eV": 2.61, "density_g_per_cm3": 2.04, "volume_Å3_per_atom": 9.37, "magnetic_order": "ferromagnetic", "kind_of_order_is_decided_in_this_method": false, "net_moment_μB_per_formula_unit": 2.0, "covalent_groups_of_non_metals_per_formula_unit": {"C5H4NO2S": 2, "H2O": 2}, "dimensions_of_bonding": 1, "is_polar": false, "nearest_neighbours_Å": {"H–O": 0.98, "H–C": 1.08, "N–C": 1.34, "C–C": 1.38, "O–S": 1.52, "N–Ni": 2.05}, "neighbours": {"N": "2 C at 1.34 Å (119° apart) and 1 Ni at 2.05 Å", "H1, H2, H4 and H5": "1 C at 1.08 to 1.09 Å", "H3": "1 O at 0.99 Å, facing 1 O at 1.72 Å (O–H···O 173°)", "H6": "1 O at 0.98 Å, facing 1 O at 1.78 Å (O–H···O 166°)", "Ni": "2 N at 2.05 Å and 4 O at 2.07 Å [NiN₂O₄ octahedron, angles 85 to 95°]", "C1": "2 C at 1.38 and 1.39 Å (120° apart) and 1 S at 1.82 Å", "C2 and C5": "1 H at 1.08 to 1.09 Å and 2 C at 1.38 to 1.39 Å (C–C–C 118 to 119°)", "C3 and C4": "1 H at 1.08 to 1.09 Å, 1 N at 1.34 Å and 1 C at 1.39 Å (N–C–C 122 to 123°)", "O1": "1 S at 1.52 Å and 1 Ni at 2.07 Å (S–O–Ni 131°)", "O2": "2 H at 0.98 and 0.99 Å (108° apart) and 1 Ni at 2.07 Å", "O3": "1 S at 1.52 Å", "S": "2 O at 1.52 Å (107° apart) and 1 C at 1.82 Å"}, "lowest_mixture_of_other_formulas": [{"formula": "(NH4)4(CO3)(HCO3)2·H2O", "space_group": "Fmm2", "share_of_atoms": 0.561, "formation_energy_eV_per_atom": -0.915, "structure_is_from": "the Materials Project"}, {"formula": "C", "share_of_atoms": 0.258}, {"formula": "H2O", "space_group": "R-3", "share_of_atoms": 0.091, "formation_energy_eV_per_atom": -1.067, "structure_is_from": "the Materials Project"}, {"formula": "NiS2", "space_group": "Pa-3", "share_of_atoms": 0.091, "formation_energy_eV_per_atom": -0.46, "structure_is_from": "the Materials Project"}], "energy_above_that_mixture_meV_per_atom": 250}, "measured": ["Measured at an unlisted temperature: a = 6.403 Å, b = 7.309 Å, c = 7.602 Å, α = 96.78°, β = 95.14° and γ = 107.71° (Du and Ji, Acta Crystallographica E, 2009; COD 2222527). The relaxed volume is 7.3% smaller. In the measured cell, the relaxed fractional coordinates put every atom but H within 0.15 Å of its measured place, and every H within 0.35 Å. A measured place of H is often rough, above all where it was found with X-rays, which hardly see H and put it too near the atom that it is bonded to. One Ni atom's 4 nearest O in the measured crystal lie at a mean of 2.19 Å, and in the relaxed one the same atoms lie at a mean of 2.07 Å. One Ni atom's 2 nearest N in the measured crystal lie at a mean of 2.01 Å, and in the relaxed one the same atoms lie at a mean of 2.05 Å. Either the calculation or the measurement may be at fault, since published coordinates are often much less sure than the cell.", "Measured: volume 10.11 Å³/atom (296 K, diffraction)."], "notes_on_the_results": {"notes": ["DFT reaches this structure both by itself and after a learned potential has taken the relaxation's first steps. No distortion of lower symmetry was looked for, except any that an order of spins or orbitals brings, so the crystal may be unstable against one.", "Another state ties with parallel spins, which are shown by convention.", "The lowest orders that were compared lie within 1 meV per magnetic atom of each other, so in this method the crystal would order only below about 10 K, if at all, unless other pairs of spins couple more strongly.", "Its volume ends 7% smaller than in the measured structure from which it began. The calculation leaves out thermal and zero-point expansion.", "The strongest bonds, judged by their lengths, form chains, and the shortest contact between those is H–O at 1.72 Å. Between atoms other than H it is O–O at 2.70 Å.", "The magnetic order is undecided, since the lowest states are too close to rank with confidence.", "The gap depends on the order: in r²SCAN+rVV10 and on the same k-points, another state, with opposed spins and no net moment, has a gap that is 0.07 eV wider.", "The band gap is indirect, from the zone-boundary point k = (0, 0.5, −0.5) to the zone-boundary point k = (0.5, −0.5, 0.5). Both edges of the gap belong to the majority spin. The least direct gap within one spin lies at a point near k = (0.13, −0.5, 0.51). Here k is in the reciprocal axes of the conventional cell."]}, "run_times": {"relaxation_and_ground_state": ["The learned potential PET-OMat, first guess at the structure, which DFT may not use (33 atoms): 18 s on 4 vCPUs (Intel Xeon).", "r²SCAN+rVV10 single point, 20 runs: from 5 s (33 atoms, 24 k-points, spin-polarised, light settings) to 23 s (66 atoms, 32 k-points, spin-polarised, light settings) on 16 vCPUs, summing to 4.0 min.", "r²SCAN+rVV10 relaxation, 9 runs (spin-polarised): from 12 s (33 atoms, 24 k-points, 2 steps) to 86 s (66 atoms, 18 k-points, 16 steps) on 16 vCPUs (AMD EPYC), summing to 5.5 min.", "r²SCAN+rVV10 single point with band energies, 2 runs (33 atoms, 144 k-points, spin-polarised): 38 s (bands at 61 k-points) and 53 s (bands at 156 k-points) on 16 vCPUs (AMD EPYC).", "Together these used 2.9 vCPU-hours."]}}